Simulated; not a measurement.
{"formula": "Cd2ZnS3", "space_group": "Imm2", "property": "point defect", "of": {"defect": "F on S's site", "site": ["S", "2b", 0, 0.5, 0.7219]}, "method": {"name": "r²SCAN supercell at one k-point, searched from several starting structures in PBEsol, corrected for its size, and set against HSE06's band edges", "program": "VASP 6.6.1, with our DFT code for the band edges and the permittivity, and pydefect 0.10.1 for the correction"}, "notes": ["Only the nearest neighbours are listed, so longer bonds may be left out.", "The remaining notes are on the crystal's structure and ground state.", "The gap in r²SCAN is typically 20 to 30% too narrow, by our tests."], "caution": "Some of these results are doubtful; see the notes after them.", "structure": {"cell": {"a": 4.013, "b": 12.119, "c": 5.743}, "sites": [["Cd", "4d", 0, 0.3368, 0], ["Zn", "2a", 0, 0, 0.0013], ["S", "2b", 0, 0.5, 0.7219], ["S", "4d", 0, 0.1578, 0.7689]], "relaxed_in": "r²SCAN", "starting_structure": "a calculated one from the Alexandria database"}, "values": {"host_band_gap_eV": 2.37, "stable_charges": [1, -1], "further_charges_may_be_stable": true, "transition_levels": [{"charges": "+1/-1", "above_valence_band_eV": 2.24, "below_conduction_band_eV": 0.13}], "formation_energy_with_fermi_level_at_valence_band_top_eV": {"+1": -0.69, "-1": 3.79}, "formation_energy_with_fermi_level_in_mid_gap_eV": 0.5, "growth_for_these_energies": {"favours_the_defect": "most", "chemical_potentials_from_elements_at_0_K_eV": {"F": -3.74, "S": -1.62}, "in_equilibrium_with": ["the phases into which the crystal would decompose, in its place", "elemental Cd", "solid CdS from the Materials Project", "solid CdF₂ from the Materials Project"]}}, "ground_state": {"method": "r²SCAN", "program": "our DFT code", "energy_above_hull_meV_per_atom": 12, "magnetic_order": "none"}, "notes_on_the_results": {"notes": ["Charges from +1 to −1 were calculated, in a supercell of 48 atoms whose images lie 9.9 Å apart. There, at one mean-value k-point, away from Γ, VASP relaxed 14 defect structures with PBEsol, and then, with r²SCAN, the best at each charge that the defect held. A relaxation stops, often at its first step in the second functional, once it is predicted to gain under 4 meV more in the first or 8 meV in the second, and that gain is counted. One that runs out of steps may have up to 50 meV left. The size correction (after Kumagai and Oba) uses a static permittivity of 8.9 to 9.2 by axis. Of two sites it is on the one that is lowest at a charge of +1, by 0.02 eV in PBEsol. Its other charges were started only there, and on another site its levels may differ.", "Aligned by the mean electrostatic potential, HSE06's valence-band top lies 0.40 eV below r²SCAN's, and its conduction-band bottom 0.19 eV above r²SCAN's, whose gap is 1.77 eV with the supercell's settings. Unless it is said below, a deep level stays put while those edges move, so its depth changes by that edge's shift.", "The level (+1/−1) takes more than one electron at once, but there the charge 0 lies 0.10 eV higher by a hydrogen-like estimate, so near that a negative U isn't shown.", "At a charge of +1, it has 1 Zn at 2.10 Å and 2 Cd at 2.41 to 2.46 Å, where S had 2 Zn at 2.37 Å and 2 Cd at 2.54 Å (of which 1 Zn is now 3.73 Å away), and lies 0.7 Å off the site. At a charge of −1, it has 1 Zn at 1.97 Å and 2 Cd at 2.23 to 2.64 Å, where S had 2 Zn at 2.37 Å and 2 Cd at 2.54 Å (of which 1 Zn is now 3.36 Å away), and lies 1.3 Å off the site, and one Cd atom has moved 1.0 Å towards the defect's site.", "These energies put the crystal 12 meV per atom above its competing phases of other formulas, which is within the functional's error, so it is taken as level with them, which narrows the chemical potentials' range or fixes them.", "F₂ is taken as no richer than at 1000 K and 1 bar, and all else is at 0 K. With the Fermi level less than 0.69 eV above the valence-band top its energy is below zero, so it would form until it had pushed the Fermi level back."], "on_the_method": {"known_error": "Twenty donors' levels were 0.15 eV from measured ones on average, but the seven deeper than 0.1 eV were 0.4 off and the worst 1.4; formation energies were 0.5 eV off for Schottky and Frenkel pairs, nearly all in halides, and a like calculation of neutral oxygen vacancies was 0.8 eV off."}}, "run_times": {"this_property": ["Our DFT code, r²SCAN single point (6 atoms, 64 k-points): 4 s on 4 vCPUs (Intel Xeon 6975P-C).", "Our DFT code, HSE06 single point (6 atoms, 72 k-points): 13 s on 16 vCPUs (AMD EPYC).", "Our DFT code, r²SCAN single point with band energies (6 atoms, 135 k-points, bands at 4 k-points): 7 s on 4 vCPUs (Intel Xeon 6975P-C).", "Our DFT code, r²SCAN DFPT Γ-point phonons, permittivity and Born charges with their ground state (6 atoms, 120 k-points, 540-point k-mesh for the density and further k-points of its own for the field's response): 2.2 min on 4 vCPUs (Intel Xeon 6975P-C).", "pydefect, finite-size charge corrections, 17 runs: 1 to 4 s each on 4 vCPUs (AMD EPYC), summing to 36 s.", "Its runs, timed or not, include those on the perfect crystal, and any on an element, but not those behind its hull of competing phases."]}}